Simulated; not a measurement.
{"title": "On LaF₃(0001), one La atom takes 2 THF", "sort": "ligand addition", "process": "A model of a step in thermal atomic layer etching. Materials and reagents are varied systematically, so this pair needn't be a known or workable etch.", "surface": "LaF₃(0001). The reacting atom is one of the top La atoms, chosen for its low coordination. It starts with 9 F as neighbours, of which no F is terminal.", "notation": "Each energy is that of its equation's right side less the left, so it's negative where energy is released. What isn't in square brackets is a gas. THF is tetrahydrofuran.", "series": [{"series": "On fluorides and fluorinated surfaces, a metal atom takes 2 THF", "what_changes": "the surface", "here": "LaF₃(0001)"}, {"series": "On LaF₃(0001), one La atom takes 2 of a neutral base", "what_changes": "the ligand", "here": "THF"}, {"series": "On LaF₃(0001), one La atom takes one THF after another", "what_changes": "their number", "here": 2}], "method": {"slab": "The slab was cut from the crystal, at r²SCAN+rVV10's lattice, as a stoichiometric and nonpolar one whose ending the learned potential PET-MAD chose. Both its sides were relaxed in r²SCAN+rVV10 before its lowest atoms were held. For this record DFT relaxed all but the 24 held atoms of the slab's 108 (La₂₇F₈₁), in a periodic cell of 12.39 by 12.39 Å at 60° (1.33 nm²) that is 30 Å high.", "dft": "Plane-wave PAW DFT in our DFT code, with a cutoff of 570 eV (around which the plane waves fade out), the Γ point alone, Gaussian smearing of 0.02 eV and a dipole correction. Each gas is one molecule in a box, at the same cutoff. Structures were converged on r²SCAN+rVV10's own forces, to 0.03 eV/Å unless a doubt says otherwise, by our optimiser, in which a learned potential only chooses the next point. Each energy is then a single point with a search for lower electronic states, magnetic ones included. The values in HSE06-D3(BJ), rev-vdW-DF2, RPBE and ωB97M-V are such single points on r²SCAN+rVV10's structures, and not those methods' own minima or saddles. RPBE has no dispersion term, so can put a state that dispersion binds, as it does a large adsorbed molecule, far too high.", "search": "Each changed surface was searched with the potential PET-MAD-S 1.6, learned from r²SCAN without spin, with D3(BJ) added, in 144 to 480 relaxations from random starts, short hot dynamics, ligands placed anew and hops of anions. Only forms in which every ligand is whole and bonded to the reacting atom, and no other metal atom has moved by over 1.6 Å, were counted. Those counts include a deeper search, from new starts and with more moves of anions, for the surface without its La atom and 3 F. The vacancy was also searched without the limit on moves, which gained 0.1 eV at most. Molecules' shapes and spins were searched with the learned potential OrbMol-v2. DFT relaxed the lowest one or few of each, and its own lowest is given. A lower form may exist.", "crystal": "The bulk crystal is LaF₃ in the space group P-3c1, relaxed in r²SCAN+rVV10, with a 4×4×3 mesh of k-points."}, "known_errors": ["This sort of step hasn't been checked against measurements on surfaces.", "A search with twice the effort and another seed led DFT to a form of one of the changed surfaces over 0.1 eV lower in 11 of 46 repeated cases (by up to 1.33 eV). Those repeats were made without any deeper search. On halides, slabs with 1.5 to 2.1 times the atoms changed 12 cases' energies by 0.076 eV on average (2.1% of their mean size), and by at most 0.22. VASP, on the same structures and where it found the same total moments, changed 26 cases' energies by 0.035 eV on average (1.3% of their mean size), and by at most 0.18. A finer k-mesh changed 24 cases' energies by 0.007 eV on average (0.2% of their mean size), and by at most 0.08.", "With two or more ligands on the atom, one search alone can miss a far lower form. ", "Molecules and crystals passed our check of the changes between like cases, against measured or tabulated enthalpies, which include the vibrations that these energies lack. r²SCAN+rVV10's mean errors, with their shares of the enthalpies' mean size, were 0.17 eV (5%) for 19 sublimations of halides, 0.10 eV (9%) for 13 gaseous dimers and adducts, 0.31 eV (33%) for 9 gas reactions that each exchange two to four F for Cl (half of it from InF₃ alone) and 0.33 eV (35%) for 4 reactions that form gaseous acetylacetonates. In the first two groups its values mostly lie above the enthalpies. On r²SCAN+rVV10's structures the four shares were 4, 8, 50 and 52% in HSE06-D3(BJ); 11, 10, 39 and 46% in rev-vdW-DF2; 43, 42, 41 and 53% in RPBE; 4, 5, 35 and 24% in ωB97M-V.", "Energies are electronic ones, extrapolated to no smearing, with no zero-point, thermal or entropy terms and no spin–orbit coupling. They hold for this slab and coverage, and the slab's size wasn't varied for this case.", "These are differences between minima. No barrier was calculated, nor any decomposition of the ligands, and each gas is the one written molecule, though some would condense or form larger ones."], "values": [{"quantity": "energy for the atom to leave as its plain halide", "definition": "[the starting surface] → [the surface without its La atom and 3 F] + LaF₃", "eV": {"r²SCAN+rVV10": 6.3, "HSE06-D3(BJ)": 5.88, "rev-vdW-DF2": 5.32, "RPBE": 3.04, "ωB97M-V": 6.5}, "agreement": "The 4 methods with dispersion agree on the sign, and span 1.18 eV, or 19% of r²SCAN+rVV10's value. RPBE, without dispersion, has the same sign as r²SCAN+rVV10."}, {"quantity": "energy of the whole removal from this site", "definition": "[the starting surface] + 2 THF → [the surface without its La atom and 3 F] + LaF₃(THF)₂", "eV": {"r²SCAN+rVV10": 4.4, "HSE06-D3(BJ)": 4.02, "rev-vdW-DF2": 3.56, "RPBE": 1.91, "ωB97M-V": 4.53}, "agreement": "The 4 methods with dispersion agree on the sign, and span 0.97 eV, or 22% of r²SCAN+rVV10's value. RPBE, without dispersion, has the same sign as r²SCAN+rVV10."}, {"quantity": "energy of the whole removal from the bulk crystal", "definition": "[one La atom's share of the bulk crystal] + 2 THF → LaF₃(THF)₂", "eV": {"r²SCAN+rVV10": 2.67, "HSE06-D3(BJ)": 2.55, "rev-vdW-DF2": 2.17, "RPBE": 1.25, "ωB97M-V": 2.76}, "agreement": "The 4 methods with dispersion agree on the sign, and span 0.59 eV, or 22% of r²SCAN+rVV10's value. RPBE, without dispersion, has the same sign as r²SCAN+rVV10."}], "notes": ["In 144 relaxations, from the site as it was prepared, the potential found no minimum for the La atom with 2 THF on it, or for a state on the way to it. Most often a ligand was no longer bonded to the reacting atom. So the values that need it aren't given."], "states": {"about": "All of these are r²SCAN+rVV10's, unless a key names another method. An atom's number is its place in the cell, and a bonded neighbour is any atom within about 1.3 times the sum of the covalent radii. A slab's gap and edges are those of the whole thin slab at its k-points, surface states and underside included, so they aren't the material's own. Where a molecule has no bound empty level, its LUMO is a state of its box. The dipole is the whole cell's, and is positive where its positive end is on top. Numbers differ from state to state. Positions are those of the reacting atom, its ligands and their bonded neighbours, or of the atoms around a vacancy, with the vacuum along +z.", "each": [{"state": "the starting surface", "formula": "La₂₇F₈₁", "bonded_neighbours_Å": {"La27": "9 F at 2.37 to 2.97"}, "bonds_that_tie_it_to_the_surface_Å": {"La27": [2.37, 2.41, 2.42, 2.43, 2.48, 2.49, 2.51, 2.59, 2.97]}, "bader_charges_e": {"La27": 2.39}, "gap_eV": {"r²SCAN+rVV10": 6.93, "HSE06-D3(BJ)": 9.03}, "band_edges_from_the_vacuum_eV": {"r²SCAN+rVV10": {"highest_filled": -8.97, "lowest_empty": -2.04}, "HSE06-D3(BJ)": {"highest_filled": -10.04, "lowest_empty": -1.01}}, "dipole_e_Å": 0.01, "positions_Å": "La27 4.07 2.27 14.47; F65 6.55 1.16 13.26; F75 4.26 2.13 12.07; F83 3.93 4.47 13.26; F84 1.91 1.52 13.26; F85 4.13 0.00 13.67; F86 2.06 3.58 15.10; F87 6.19 3.58 14.66; F98 5.65 0.96 15.67; F99 2.54 0.83 15.67"}, {"state": "the surface with 1 THF on its La atom", "formula": "La₂₇C₄H₈OF₈₁", "other_starts_relaxed_by_dft_lie_higher_by_eV": [0.03], "bonded_neighbours_Å": {"La27": "9 F at 2.41 to 2.86, O109 2.56"}, "bonds_that_tie_it_to_the_surface_Å": {"La27": [2.41, 2.43, 2.44, 2.49, 2.49, 2.49, 2.55, 2.78, 2.86]}, "ligands'_bonds_to_metal_atoms_Å": ["THF: O109–La27 2.56"], "rise_from_its_starting_place_Å": 0.08, "bader_charges_e": {"La27": 2.39, "O109": -1.11, "sum over the ligands": 0.05}, "gap_eV": {"r²SCAN+rVV10": 5.11, "HSE06-D3(BJ)": 6.76}, "dipole_e_Å": 0.49}, {"state": "THF", "formula": "C₄H₈O", "bader_charges_e": {"O1": -1.09}}, {"state": "the surface without its La atom and 3 F", "formula": "La₂₆F₇₈", "other_starts_relaxed_by_dft_lie_higher_by_eV": [0.05, 0.15], "bonded_neighbours_Å": {"F82": "La15 2.37, La26 2.47, La14 2.67", "F73": "La25 2.37, La26 2.58, La24 2.66", "F81": "La5 2.45, La24 2.46, La22 2.61", "F94": "La7 2.43, La19 2.55, La25 2.61", "F84": "La19 2.33, La22 2.37", "F83": "La7 2.31, La14 2.42", "F95": "La14 2.32, La15 2.37", "La15": "8 F at 2.37 to 2.96"}, "gap_eV": {"r²SCAN+rVV10": 6.39, "HSE06-D3(BJ)": 8.53}, "dipole_e_Å": 0.2, "positions_Å": "La15 0.14 2.26 14.46; F73 4.30 2.24 11.92; F81 4.04 4.77 13.41; F82 2.01 1.29 13.35; F83 4.10 -0.75 15.29; F84 -5.83 3.83 15.07; F94 6.53 1.07 13.49; F95 1.17 0.60 15.81"}, {"state": "LaF₃(THF)₂", "formula": "LaC₈H₁₆O₂F₃", "other_starts_relaxed_by_dft_lie_higher_by_eV": [0.06], "bonded_neighbours_Å": {"La1": "F2 2.14, F4 2.18, F3 2.18, O18 2.58, O5 2.59"}, "bader_charges_e": {"La1": 2.26, "F2": -0.78, "F3": -0.79, "F4": -0.79, "O5": -1.12, "O18": -1.11}, "homo_lumo_gap_eV": {"r²SCAN+rVV10": 6.51, "HSE06-D3(BJ)": 7.26}, "positions_Å": "La1 9.41 10.20 9.08; F2 8.34 11.78 8.10; F3 9.42 8.19 8.21; F4 10.44 10.61 10.95; O5 7.75 9.07 10.71; C6 7.29 7.71 10.50; C7 7.95 6.88 11.61; C8 8.58 7.92 12.56; C9 7.91 9.22 12.14; H10 7.59 7.43 9.50; H11 6.20 7.71 10.59; H12 7.20 6.27 12.13; H13 8.70 6.20 11.21; H14 8.42 7.70 13.61; H15 9.65 8.01 12.38; H16 6.92 9.34 12.59; H17 8.52 10.11 12.31; O18 11.81 10.23 8.14; C19 12.91 10.80 8.91; C20 14.11 9.88 8.68; C21 13.47 8.60 8.15; C22 12.32 9.14 7.33; H23 13.09 11.82 8.56; H24 12.58 10.83 9.95; H25 14.78 10.30 7.93; H26 14.68 9.73 9.60; H27 13.08 7.99 8.97; H28 14.16 7.99 7.56; H29 11.50 8.45 7.18; H30 12.66 9.54 6.37"}, {"state": "LaF₃", "formula": "LaF₃", "bonded_neighbours_Å": {"La1": "F2 2.10, F3 2.10, F4 2.10"}, "bader_charges_e": {"La1": 2.24, "F4": -0.75}}]}, "run_times": ["r²SCAN+rVV10 relaxation in our DFT code, with the learned potential PET-MAD choosing the steps, 9 runs (104 to 121 atoms): 36 to 256 s each on 16 vCPUs (AMD EPYC, Intel Xeon).", "r²SCAN+rVV10 single point in our DFT code, with a search for lower electronic states, 9 runs (104 to 121 atoms): 54 to 201 s each on 16 vCPUs (AMD EPYC, Intel Xeon).", "search for low forms with the learned potential PET-MAD and D3(BJ), 6 runs (104 to 121 atoms): 1,130 to 3,701 s each on 16 vCPUs (AMD EPYC, Intel Xeon).", "search for low forms with the learned potential PET-MAD and D3(BJ) (108 atoms): 1,878 s on 32 vCPUs (AMD EPYC).", "rev-vdW-DF2 single point in our DFT code, with a search for lower electronic states, 4 runs (104 to 121 atoms): 42 to 105 s each on 16 vCPUs (AMD EPYC).", "RPBE single point in our DFT code, with a search for lower electronic states, 4 runs (104 to 121 atoms): 34 to 171 s each on 16 vCPUs (AMD EPYC, Intel Xeon).", "HSE06-D3(BJ) single point in our DFT code, with a search for lower electronic states, 3 runs (104 to 121 atoms): 15 to 19 s each on one H100.", "ωB97M-V single point in our DFT code, with a search for lower electronic states, 3 runs (104 to 108 atoms): 33 to 36 s each on one H200.", "ωB97M-V single point in our DFT code, with a search for lower electronic states (121 atoms): 45 s on one H100.", "search for a molecule's low forms with the learned potential OrbMol-v2, 3 runs (4 to 30 atoms): 17 to 210 s each on 8 vCPUs (AMD EPYC).", "r²SCAN+rVV10 relaxation of a molecule in our DFT code, with the learned potential OrbMol-v2 choosing the steps, 4 runs (4 to 30 atoms): 16 to 159 s each on 16 vCPUs (AMD EPYC, Intel Xeon).", "r²SCAN+rVV10 single point of a molecule in our DFT code, with a search for lower electronic states, 2 runs (4 to 13 atoms): 30 to 41 s each on 8 vCPUs (AMD EPYC).", "rev-vdW-DF2 single point of a molecule in our DFT code, with a search for lower electronic states, 2 runs (4 to 13 atoms): 22 to 26 s each on 8 vCPUs (AMD EPYC).", "RPBE single point of a molecule in our DFT code, with a search for lower electronic states, 2 runs (4 to 13 atoms): 13 s each on 8 vCPUs (AMD EPYC).", "HSE06-D3(BJ) single point of a molecule in our DFT code, with a search for lower electronic states, 2 runs (4 to 13 atoms): 27 to 38 s each on 8 vCPUs (AMD EPYC).", "a run of our DFT code that needed more memory (13 atoms): 41 s on 8 vCPUs (AMD EPYC).", "ωB97M-V single point of a molecule in our DFT code, with a search for lower electronic states (13 atoms): 18 s on one H200.", "r²SCAN+rVV10 single point of a molecule in our DFT code, with a search for lower electronic states, 2 runs (30 atoms): 70 to 234 s each on 16 vCPUs (AMD EPYC, Intel Xeon Platinum 8259CL).", "rev-vdW-DF2 single point of a molecule in our DFT code, with a search for lower electronic states (30 atoms): 117 s on 16 vCPUs (Intel Xeon Platinum 8259CL).", "RPBE single point of a molecule in our DFT code, with a search for lower electronic states (30 atoms): 90 s on 16 vCPUs (Intel Xeon).", "HSE06-D3(BJ) single point of a molecule in our DFT code, with a search for lower electronic states (30 atoms): 13 s on one H100.", "ωB97M-V single point of a molecule in our DFT code, with a search for lower electronic states (30 atoms): 37 s on one H100.", "ωB97M-V single point of a molecule in our DFT code, with a search for lower electronic states (4 atoms): 84 s on 8 vCPUs (AMD EPYC).", "HSE06-D3(BJ) single point in our DFT code, with a search for lower electronic states (104 atoms): 16 s on one H200.", "r²SCAN+rVV10 single point of the bulk crystal in our DFT code, with a search for lower electronic states (24 atoms): 11 s on 16 vCPUs (AMD EPYC).", "rev-vdW-DF2 single point of the bulk crystal in our DFT code, with a search for lower electronic states (24 atoms): 9 s on 16 vCPUs (AMD EPYC).", "RPBE single point of the bulk crystal in our DFT code, with a search for lower electronic states (24 atoms): 9 s on 16 vCPUs (AMD EPYC).", "HSE06-D3(BJ) single point of the bulk crystal in our DFT code, with a search for lower electronic states (24 atoms): 364 s on 16 vCPUs (AMD EPYC).", "ωB97M-V single point of the bulk crystal in our DFT code, with a search for lower electronic states (24 atoms): 36 s on one H200."]}